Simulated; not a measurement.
{"formula": "C18H16CdN14O2", "space_group": "P-1", "property": "orbital make-up of the electronic states", "method": {"name": "r²SCAN+rVV10, with Löwdin's projections of the states", "program": "our DFT code", "known_error": "In our tests on 61 crystals, our DFT code and VASP agreed within 0.05 eV on a centre and 1 point on a share nine times in ten, but another choice of orbitals often changes a share by 10 to 60% of itself, and typically moves a centre by 0.1 eV, or by 0.3 for an early metal's d and 0.7 for a metal's p."}, "notes": ["Our DFT code projects the states on free atoms' orbitals, made orthogonal by Löwdin's method, and our own script averages over energy, so counts and shares are approximate.", "A shell's centre is the mean energy of the middle 80% of its filled states, over all its element's atoms, and its marks are the means around their 10% and 90% points. Its count includes its share of the bonds, so a formally empty shell has one too.", "In our tests against measurement (in arXiv:1505.05245 and arXiv:2007.11150), r²SCAN put the d states of Zn and Cd 1.6 to 3.2 eV too high.", "Energies are from the valence-band top, and states are counted down to −12 eV, or −17 for Cd 4d. A shell may have gaps between its marks, so its centre is a mean and needn't be a level. Weight in a distant band can pull a mark far out, and the centre too.", "The shares of the highest filled and the lowest empty state are means over any states that are degenerate with them. Those within 0.3 eV can differ, since a flatter band nearby can outweigh that state.", "The rest of the states lies in shells that aren't named, such as most elements' outer s, or in no orbital, as between the atoms. Most metals' empty p shells aren't projected on, so their neighbours' counts and shares take in part of that weight.", "The remaining notes are on the crystal's structure and ground state.", "The gap in r²SCAN+rVV10 is typically 20 to 30% too narrow, by our tests."], "caution": "Some of these results are doubtful; see the notes after them.", "values": {"filled_shells": {"Cd 4d": {"electrons_per_atom": 10.0, "centre_eV": -6.23, "lower_mark_eV": -6.9, "upper_mark_eV": -4.5}, "C 2p": {"electrons_per_atom": 2.7, "centre_eV": -5.04, "lower_mark_eV": -10.1, "upper_mark_eV": -0.9}, "O 2p": {"electrons_per_atom": 5.1, "centre_eV": -3.9, "lower_mark_eV": -7.5, "upper_mark_eV": -1.4}, "N 2p": {"electrons_per_atom": 3.4, "centre_eV": -4.22, "lower_mark_eV": -10.3, "upper_mark_eV": -1.0}, "H 1s": {"electrons_per_atom": 0.6, "centre_eV": -6.36, "lower_mark_eV": -9.9, "upper_mark_eV": -3.3}}, "shares_within_0.3_eV_of_the_valence_band_top_percent": {"C 2p": 62, "N 2p": 37, "the rest": 1}, "shares_within_0.3_eV_of_the_conduction_band_bottom_percent": {"C 2p": 76, "N 2p": 20, "the rest": 4}, "shares_of_the_highest_filled_state_percent": {"C 2p": 64, "N 2p": 35, "the rest": 1}, "shares_of_the_lowest_empty_state_percent": {"C 2p": 76, "N 2p": 19, "the rest": 4}}, "structure": {"cell": {"a": 7.57, "b": 7.835, "c": 8.785, "alpha": 99.75, "beta": 94.99, "gamma": 108.7}, "sites": [["Cd", "1a", 0, 0, 0], ["C", "2i", 0.1252, 0.3573, 0.2963], ["C", "2i", 0.152, 0.2307, 0.4937], ["C", "2i", 0.2632, 0.7318, 0.5141], ["C", "2i", 0.2864, 0.5732, 0.5499], ["C", "2i", 0.3639, 0.901, 0.6111], ["C", "2i", 0.4095, 0.5831, 0.681], ["C", "2i", 0.397, 0.9081, 0.1597], ["C", "2i", 0.4891, 0.9138, 0.7427], ["C", "2i", 0.5089, 0.7527, 0.7767], ["O", "2i", 0.2019, 0.2476, 0.9003], ["N", "2i", 0.0594, 0.1779, 0.2473], ["N", "2i", 0.0759, 0.0969, 0.3718], ["N", "2i", 0.1722, 0.6951, 0.0025], ["N", "2i", 0.1878, 0.398, 0.4522], ["N", "2i", 0.234, 0.8749, 0.0664], ["N", "2i", 0.2927, 0.6227, 0.0533], ["N", "2i", 0.4364, 0.7525, 0.153], ["H", "2i", 0.1329, 0.4565, 0.2235], ["H", "2i", 0.1719, 0.2142, 0.6129], ["H", "2i", 0.1683, 0.7253, 0.4118], ["H", "2i", 0.2277, 0.3755, 0.9556], ["H", "2i", 0.3251, 0.2445, 0.8747], ["H", "2i", 0.3476, 1.0244, 0.5823], ["H", "2i", 0.4304, 0.4602, 0.7077], ["H", "2i", 0.3964, 0.24, 0.1212]], "relaxed_in": "r²SCAN+rVV10", "starting_structure": "a measured one from the Crystallography Open Database"}, "ground_state": {"method": "r²SCAN+rVV10", "program": "our DFT code", "energy_above_hull_meV_per_atom": 238, "magnetic_order": "none"}, "notes_on_the_results": {"notes": ["What a shell has below the lowest energy that is counted, as in the 2s bands of N, O and F, is left out, so its count can be short. That limit may run through a band here, so the marks and centres of C 2p and N 2p may depend on it."]}, "run_times": {"this_property": ["Our DFT code, r²SCAN+rVV10 single point with density of states (51 atoms, 48 k-points, 448-point k-mesh for the density of states): 1.8 min on 16 vCPUs (AMD EPYC)."]}}